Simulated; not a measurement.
{"formula": "HgPdP2O7", "space_group": "C2/c", "property": "Seebeck coefficient against doping and temperature", "of": {"carriers": "electrons"}, "method": {"name": "Boltzmann equation at a constant relaxation time, on HSE06's bands with spin–orbit coupling, as our own script fitted them to its levels and r²SCAN's", "program": "The DFT code and BoltzTraP2 26.3.1", "known_error": "In our only tests with gaps over 1 eV in r²SCAN, on three oxides and TiCoSb, whose gaps reach 2.2 eV, it fell short of all 14 measured coefficients, typically by a third. Our checks add no k-points between the lines that a note describes, so a value can occasionally be off by several times what they show, above all where many bands cross near an edge, as in a supercell."}, "notes": ["Each mass is that of one parabolic band with as many electrons and the same conductivity or Seebeck coefficient.", "The values without an axis are for grains of all orientations side by side. In so low a symmetry the axes are the conductivity's principal ones, which are found anew at each doping and temperature.", "While one sign of carrier conducts, the coefficient depends on how the relaxation time changes with energy, and not on its length. The second set of values has scattering in proportion to the density of states, which in doped crystals missed measurements by more, nearly always falling short, and sometimes had the wrong sign.", "The highest power factor is sought among the dopings of 10¹⁷ to 10²¹ per cm³ that give the coefficient the carriers' own sign, and leave the Fermi level within 0.5 eV of the gap.", "Doping only moves the Fermi level in the static crystal's bands, which is crude at 10²¹ per cm³. Phonon drag and polarons are left out, and whether the crystal can be so doped or so heated isn't calculated.", "The remaining notes are on the crystal's structure and ground state.", "In our tests on compounds of Rh, Ir, Pd, Pt or Au with oxygen or a halogen, the gap in r²SCAN was typically 30 to 50% narrower than HSE06's, which may itself be too wide."], "structure": {"cell": {"a": 14.308, "b": 4.903, "c": 8.886, "beta": 101.24}, "sites": [["Hg", "4c", 0.25, 0.25, 0], ["Pd", "4a", 0, 0, 0], ["P", "8f", 0.1011, 0.3649, 0.2761], ["O", "4e", 0, 0.5208, 0.25], ["O", "8f", 0.1047, 0.2212, 0.1247], ["O", "8f", 0.1069, 0.178, 0.4143], ["O", "8f", 0.1782, 0.4181, 0.7976]], "relaxed_in": "r²SCAN", "starting_structure": "a calculated one from the Materials Project"}, "values": {"net_doping_per_cm3": [1e+18, 1e+19, 1e+20, 1e+21], "seebeck_coefficient_microvolt_per_K": {"300 K": [-609, -411, -221, -75], "600 K": [-699, -501, -305, -122], "900 K": [-740, -541, -344, -150]}, "seebeck_coefficient_with_scattering_by_density_of_states_microvolt_per_K": {"300 K": [-548, -351, -162, -27], "600 K": [-640, -442, -247, -81], "900 K": [-696, -498, -301, -121]}, "seebeck_coefficient_by_axis_microvolt_per_K": {"best conducting": {"300 K": [-613, -415, -226, -85], "600 K": [-709, -511, -316, -135], "900 K": [-751, -553, -355, -162]}, "second": {"300 K": [-595, -397, -205, -73], "600 K": [-695, -497, -300, -108], "900 K": [-727, -528, -330, -130]}, "third": {"300 K": [-614, -416, -226, -41], "600 K": [-668, -469, -272, -82], "900 K": [-707, -508, -310, -116]}}, "conductivity_over_relaxation_time_1e18_per_ohm_m_s": {"300 K": [0.018, 0.18, 1.7, 13], "600 K": [0.013, 0.13, 1.3, 11], "900 K": [0.011, 0.11, 1.0, 8.9]}, "conductivity_over_relaxation_time_by_axis_1e18_per_ohm_m_s": {"best conducting": {"300 K": [0.032, 0.32, 3.1, 25], "600 K": [0.025, 0.25, 2.5, 21], "900 K": [0.021, 0.21, 2.1, 18]}, "second": {"300 K": [0.012, 0.12, 1.1, 7.5], "600 K": [0.0077, 0.077, 0.75, 5.9], "900 K": [0.0058, 0.058, 0.57, 4.6]}, "third": {"300 K": [0.01, 0.1, 0.98, 6.5], "600 K": [0.0075, 0.074, 0.71, 4.7], "900 K": [0.005, 0.05, 0.48, 3.6]}}, "fermi_level_above_the_conduction_band_bottom_eV": {"300 K": [-0.12, -0.06, 0.01, 0.11], "600 K": [-0.3, -0.18, -0.06, 0.09], "900 K": [-0.51, -0.33, -0.15, 0.06]}, "conductivity_mass_in_electron_masses": {"300 K": [1.6, 1.6, 1.6, 2.2], "600 K": [2.1, 2.1, 2.1, 2.6], "900 K": [2.7, 2.7, 2.7, 3.2]}, "seebeck_mass_in_electron_masses": {"300 K": [2.4, 2.5, 2.5, 2.6], "600 K": [2.5, 2.5, 2.5, 2.3], "900 K": [2.2, 2.2, 2.2, 2.0]}, "highest_power_factor_over_relaxation_time_1e10_W_per_m_K2_s": {"300 K": 9.8, "600 K": 18, "900 K": 21}, "doping_at_that_power_factor_per_cm3": {"300 K": 3e+20, "600 K": 5e+20, "900 K": 6e+20}, "seebeck_coefficient_at_that_power_factor_microvolt_per_K": {"300 K": -147, "600 K": -174, "900 K": -188}, "gap_of_these_bands_eV": 3.38}, "ground_state": {"method": "r²SCAN", "program": "dft", "energy_above_hull_meV_per_atom": 0, "magnetic_order": "none"}, "notes_on_the_results": {"notes": ["The bands are r²SCAN's, corrected by a fit to HSE06's own levels at 37 k-points. Near the edges the fit misses a point that is left out of it by about 3 meV, on average.", "The bands have a gap of 3.38 eV, against a gap of 1.69 eV in r²SCAN with spin–orbit coupling.", "Within 0.3 eV of their bottom, the conduction bands have minima at a point near k = (0.99, 0.3, 0) (2 valleys). Here k is in the reciprocal axes of the conventional cell. Valleys with a barrier of under 15 meV between them count as one. Where two bands cross, the interpolation can make the crossing look like a valley.", "The sums count the calculated bands' states within 1.2 eV of the band edges, with BoltzTraP2's limit on the Fermi function's argument (fd._FD_XMAX) set to 60. For the second set, our script finds the mean squared velocity at each energy in bins of 0.005 meV, on up to eight randomly shifted k-meshes.", "BoltzTraP2 interpolated the bands from 1,924 k-points that symmetry leaves distinct, and misses further points near the edges by about 1 meV. The crystal's lattice planes lie up to 8.7 Å apart, so each k-point near a band edge was put on a line of 16 across the zone, at right angles to those planes. As a check, the sums were repeated with lines of half as many, and with a Fourier series that is smoother from one line to the next, each time with other random shifts. That changes the given tables of Seebeck coefficients and conductivities by 2% or less, with a coefficient's size taken as at least 86 μV/K and at most 500."]}, "run_times": {"this_property": ["r²SCAN+SOC single point with band energies, 5 runs (22 atoms, 36 k-points): from 15 s (bands at 7 k-points) to 92 s (bands at 85 k-points) on 16 vCPUs, summing to 3.7 min.", "Gaussian-process model of a hybrid's correction to the bands, 3 runs: 2 s each on 4 vCPUs (AMD EPYC), summing to 6 s.", "HSE06+SOC single point with band energies, 4 runs (22 atoms, 16 k-points, light settings): from 55 s to 2.0 min (both of those: bands at 9 k-points) on 32 vCPUs, summing to 6.0 min.", "r²SCAN+SOC single point with band energies, 20 runs (22 atoms, 36 k-points): from 55 s to 6.8 min (both of those: bands at 87 k-points) on 16 vCPUs (Intel Xeon), summing to 43 min.", "BoltzTraP2, band interpolation and Boltzmann transport, 3 runs (22 atoms, 11 bands): from 22 s (972 irreducible k-points) to 42 s (1,924 irreducible k-points) on 4 vCPUs (AMD EPYC), summing to 92 s.", "BoltzTraP2, band interpolation and search for valleys (22 atoms, 11 bands, 184 irreducible k-points): 3 s on 4 vCPUs (AMD EPYC).", "Together these used 16 vCPU-hours."]}}